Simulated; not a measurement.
{"formula": "W2Ru5GaB2", "space_group": "P4/mbm", "property": "relaxed structure and formation energy", "method": {"name": "r²SCAN", "program": "dft", "known_error": "On alloys and other crystals with few anions or none in our tests, it missed measured formation enthalpies by 0.05 eV per atom and volumes by 1.5% on average. Its competing phases and elements may have used any of our builds. Put on one zero, their energies agreed within 0.13 meV per atom in nine of ten, but about one magnetic run in fifty ended in another state."}, "notes": ["A learned potential took the relaxation's first steps, and DFT finished it. No distortion of lower symmetry was looked for, except any that an order of spins or orbitals brings, so the crystal may be unstable against one.", "The values with spin–orbit coupling rest on a further run, with no atom moved. All the others leave it out.", "The hull is built from a list of measured and predicted phases of these elements, in the same method. Most of those were relaxed by a learned potential and then loosely by DFT, which in a few left the potential's cell as it was.", "In our tests the cohesive energies of 22 transition metals missed by 0.4 eV per atom on average, and a compound carries its elements' errors in proportion.", "The states at the Fermi level are averaged over about 0.1 eV.", "A label such as Ru1 counts that element's sites, in the structure's order.", "Our list of phases has no other structure of this formula, so none was compared."], "structure": {"cell": {"a": 9.253, "c": 2.892}, "sites": [["W", "4g", 0.1784, 0.6784, 0], ["Ru", "2c", 0, 0.5, 0.5], ["Ru", "8j", 0.0675, 0.2162, 0.5], ["Ga", "2a", 0, 0, 0], ["B", "4g", 0.3747, 0.8747, 0]], "relaxed_in": "r²SCAN", "before_relaxation": {"source": "a calculated one from the Alexandria database", "space_group": "P4/mbm", "cell": {"a": 9.335, "c": 2.913}, "sites": [["W", "4g", 0.1788, 0.6788, 0], ["Ru", "2c", 0, 0.5, 0.5], ["Ru", "8j", 0.067, 0.2164, 0.5], ["Ga", "2a", 0, 0, 0], ["B", "4g", 0.3747, 0.8747, 0]]}}, "values": {"formation_energy_eV_per_atom": -0.322, "energy_above_hull_meV_per_atom": 0, "cohesive_energy_eV_per_atom": 6.59, "band_gap_eV": 0.0, "states_at_fermi_level_per_eV_per_atom": 0.23, "unenhanced_sommerfeld_coefficient_mJ_per_K2_per_mol_of_atoms": 0.54, "density_g_per_cm3": 12.93, "volume_Å3_per_atom": 12.38, "magnetic_order": "none", "formation_energy_with_spin_orbit_eV_per_atom": -0.314, "band_gap_with_spin_orbit_eV": 0.0, "states_at_fermi_level_with_spin_orbit_per_eV_per_atom": 0.24, "dimensions_of_bonding": 3, "is_polar": false, "nearest_neighbours_Å": {"Ru–B": 2.13, "Ru–Ga": 2.55, "W–B": 2.57}, "neighbours": {"W": "3 B (1 at 2.57 and 2 at 2.85 Å), 10 Ru (2 at 2.75, 4 at 2.78 and 4 at 2.87 Å) and 2 W at 2.89 Å", "Ru1": "4 B at 2.19 Å, 6 Ru (4 at 2.70 and 2 at 2.89 Å) and 4 W at 2.75 Å", "Ru2": "2 B at 2.13 Å (86° apart), 2 Ga at 2.55 Å, 6 Ru at 2.70 to 2.96 Å and 4 W (2 at 2.78 and 2 at 2.87 Å)", "Ga": "8 Ru at 2.55 Å and 2 Ga at 2.89 Å", "B": "6 Ru (4 at 2.13 and 2 at 2.19 Å) and 3 W (1 at 2.57 and 2 at 2.85 Å)"}, "shortest_distances_of_other_pairs_Å": {"W–Ga": 3.4}, "lowest_mixture_of_other_formulas": [{"formula": "WRu2B", "space_group": "C2/m", "share_of_atoms": 0.667, "formation_energy_eV_per_atom": -0.222, "structure_is_from": "our own calculations"}, {"formula": "WRu4Ga3", "space_group": "R-3m", "share_of_atoms": 0.267, "formation_energy_eV_per_atom": -0.337, "structure_is_from": "Alexandria"}, {"formula": "RuB", "space_group": "P-6m2", "share_of_atoms": 0.067, "formation_energy_eV_per_atom": -0.356, "structure_is_by_analogy": true}], "energy_above_that_mixture_meV_per_atom": -60}, "notes_on_the_results": {"notes": ["The formation energy is relative to bcc W, hcp Ru, α-Ga and α-rhombohedral B.", "The relaxed crystal is itself among the listed phases, one from Alexandria.", "No lower state came from starting with parallel spins.", "Its electrons could fill whole bands, but these overlap the next by at least 1.85 eV."]}, "run_times": {"relaxation_and_ground_state": ["The learned potential PET-MAD, first guess at the structure, which DFT may not use (20 atoms): 17 s on 4 vCPUs (AMD EPYC).", "r²SCAN single point, 4 runs (20 atoms): from 26 s (126 k-points, light settings) to 53 s (126 k-points, spin-polarised, light settings) on 4 vCPUs (Intel Xeon), summing to 2.5 min.", "r²SCAN single point (20 atoms, 352 k-points): 6 s on 16 vCPUs (AMD EPYC).", "r²SCAN relaxation (20 atoms, 144 k-points, 5 steps): 7 s on 16 vCPUs (AMD EPYC).", "r²SCAN single point with band energies (20 atoms, 162 k-points, bands at 120 k-points): 10 s on 16 vCPUs (AMD EPYC).", "r²SCAN single point with density of states (20 atoms, 108 k-points, 864-point k-mesh for the density of states): 10 s on 16 vCPUs (AMD EPYC).", "r²SCAN+SOC single point with density of states (20 atoms, 108 k-points, 864-point k-mesh for the density of states): 31 s on 16 vCPUs (AMD EPYC).", "Together these used 28 vCPU-minutes."]}}